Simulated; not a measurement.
{"formula": "BaMg3(CO3)4", "space_group": "R32", "property": "point defect", "of": {"defect": "Nd on Ba's site"}, "method": {"name": "HSE06 supercell at one k-point, with the atoms held where r²SCAN left them after a search in PBEsol, and corrected for its size, with the 4f electrons of Nd held in the core, as many as Nd³⁺ has", "program": "VASP 6.6.1, with our DFT code for the band gap and the permittivities, and pydefect 0.10.1 for the correction", "known_error": "This sort of defect wasn't checked systematically, but donors' levels deeper than 0.1 eV were 0.3 eV from measured ones on average, and anion vacancies' 0.5 eV; any level at which the 4f shell of Nd gains or loses an electron is missing, and so is any charge that needs one."}, "notes": ["Charges from +1 to −3 were calculated, in a supercell of 80 atoms whose images lie 9.6 Å apart. There, at one mean-value k-point, away from Γ, VASP relaxed 19 defect structures with PBEsol, and then, with r²SCAN, the best at each charge that the defect held. A relaxation stops, often at its first step in the second functional, once it is predicted to gain under 4 meV more in the first or 8 meV in the second, and that gain is counted. One that runs out of steps may have up to 50 meV left. The size correction (after Kumagai and Oba) uses a static permittivity of 8 to 20 by axis.", "The 4f electrons of Nd are held in the core, so any band edge, level or trapping that they would bring is left out.", "The remaining notes are on the crystal's structure and ground state.", "The gap in r²SCAN is typically 20 to 30% too narrow, by our tests."], "caution": "Some of these results are doubtful; see the notes after them.", "values": {"host_band_gap_eV": 6.81, "stable_charges": [1, -1, -2, -3], "transition_levels": [{"charges": "+1/-1", "above_valence_band_eV": 5.12, "below_conduction_band_eV": 1.69}, {"charges": "-1/-2", "above_valence_band_eV": 5.92, "below_conduction_band_eV": 0.9}, {"charges": "-2/-3", "above_valence_band_eV": 6.34, "below_conduction_band_eV": 0.47}]}, "structure": {"cell": {"a": 9.638, "c": 8.128}, "sites": [["Ba", "3a", 0, 0, 0], ["Mg", "9d", 0.5488, 0, 0], ["C", "3b", 0, 0, 0.5], ["C", "9e", 0.4496, 0, 0.5], ["O", "9e", 0.5854, 0, 0.5], ["O", "9e", 0.8659, 0, 0.5], ["O", "18f", 0.0121, 0.2164, 0.2007]], "relaxed_in": "r²SCAN", "starting_structure": "a calculated one from the Alexandria database"}, "ground_state": {"method": "r²SCAN", "program": "our DFT code", "energy_above_hull_meV_per_atom": 36, "magnetic_order": "none"}, "notes_on_the_results": {"notes": ["VASP then ran HSE06 on five of the defect's structures and on the perfect cell, with the atoms held. Those are the states that were stable in r²SCAN or might become so, and the hybrid hasn't tested any other charge. The valence-band top is the perfect cell's highest level, moved by r²SCAN's step from its k-point to the true top, and the gap of 6.8 eV is HSE06's by our DFT code.", "As the Fermi level rises through the gap, the defect's charge goes from +1 to −1, then −2, then −3. (+1/−1) lies 5.12 eV above the valence-band top and 1.69 eV below the conduction-band bottom. It takes more than one electron at once (negative U), and there the charge 0 lies 0.10 eV higher. (−1/−2) lies 5.92 eV above the valence-band top and 0.90 eV below the conduction-band bottom. (−2/−3) lies 6.34 eV above the valence-band top and 0.47 eV below the conduction-band bottom.", "Counting from the valence-band top, the study from r²SCAN's energies, in the same gap, has (+1/−1) at 5.02 eV; (−1/−2) at 5.81 eV; (−2/−3) at 6.23 eV.", "At a charge of +1, it has 6 O at 2.39 Å and 6 C at 3.06 Å, where Ba had 6 O at 2.60 Å and 6 C at 3.13 Å. At a charge of −1, it has 6 O at 2.32 to 2.61 Å and 5 C at 2.40 to 3.24 Å, where Ba had 6 O at 2.60 Å and 6 C at 3.13 Å (of which 1 C is now 3.36 Å away), and lies 0.4 Å off the site. At a charge of −2, with one unpaired electron and 45% of the atoms' spin on one C, it has 6 O at 2.30 to 2.66 Å and 4 C at 2.38 to 3.16 Å, where Ba had 6 O at 2.60 Å and 6 C at 3.13 Å (of which 2 C are now 3.34 to 3.45 Å away), and lies 0.5 Å off the site. At a charge of −3, it has 4 C at 2.41 to 3.13 Å and 6 O at 2.42 to 2.71 Å, where Ba had 6 O at 2.60 Å and 6 C at 3.13 Å (of which 2 C are now 3.41 Å away), and lies 0.5 Å off the site.", "At a charge of −1, HSE06 leaves a force of 0.9 eV/Å, net of any in the perfect cell, on an atom, so that state might gain up to some tenths of an eV by relaxing.", "This Nd has its usual valence at a charge of +1, so at −1, −2 and −3 the last electrons may be trapped on the host's atoms beside it. Only the nearest neighbours are listed, so longer bonds may be left out.", "In the study in r²SCAN, the last electron at a charge of −2 and −3 is bound hardly more deeply, if at all, than one that traps itself in the perfect crystal, which gains 1.82 eV with its self-interaction avoided. So it may belong or pass to the host, and those charges may not be stable. HSE06 often makes so wide a gap too narrow, by a few tenths of an eV or, in the widest, by over 2 eV, so levels may lie further from one edge or both than is given, and one just inside the true gap may be missed."]}, "run_times": {"this_property": ["Our DFT code, r²SCAN single point (20 atoms, 54 k-points): 11 s on 4 vCPUs (AMD EPYC).", "Our DFT code, HSE06 single point with band energies (20 atoms, 3×3×3 k-mesh, bands at 4 k-points): 45 s on 16 vCPUs (AMD EPYC).", "Our DFT code, r²SCAN single point with band energies (20 atoms, 100 k-points, bands at 4 k-points): 13 s on 4 vCPUs (AMD EPYC).", "Our DFT code, r²SCAN DFPT Γ-point phonons, permittivity and Born charges with their ground state (20 atoms, 54 k-points, further k-points of its own for the field's response): 33 s on 16 vCPUs (AMD EPYC).", "pydefect, finite-size charge corrections, 24 runs: 2 to 3 s each on 4 vCPUs (Intel Xeon), summing to 51 s.", "Its runs, timed or not, include those on the perfect crystal, and the semilocal search for the defect's structures."]}}